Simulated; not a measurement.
{"formula": "BiH4Cl", "space_group": "P2_1/m", "property": "refractive index and optical absorption", "method": {"name": "r²SCAN+rVV10 by independent particles, moved to HSE06's gap, without excitons, local fields, phonons or spin–orbit coupling", "program": "dft", "known_error": "In our test on PbTe, whose gap spin–orbit coupling nearly closes, this method falsely made it a solar cell of 28% efficiency."}, "notes": ["Local fields would lower the index and the absorption most for light polarised perpendicular to its layers. In our tests on four layered semiconductors, that index less the one within the layers was 0.2 to 0.6 too high, so a large birefringence may be half the real one, and a small one many times too small or of the wrong sign. If p, d or f levels of Bi form a band edge, spin–orbit coupling mixes them, which can shrink the spread between polarisations.", "The onsets share the error of HSE06's gap. In our tests on 56 compounds of Tl, Pb or Bi, HSE06 without spin–orbit coupling missed the measured gap by 0.5 eV on average, and was usually too wide.", "Coordinates of k are in the reciprocal axes of the conventional cell.", "The remaining notes are on the crystal's structure and ground state.", "Without spin–orbit coupling, the gap in r²SCAN+rVV10 of a compound of Pb, Bi or Po can be far wider than the real one, as it is in PbTe and Bi₂Te₃.", "With spin–orbit coupling a gap in r²SCAN+rVV10 is usually too narrow, so it needn't be nearer the real one than the gap without."], "caution": "Some of these results are doubtful; see the notes after them.", "values": {"refractive_index_at_long_wavelengths": 2.69, "electronic_permittivity": 7.55, "refractive_index_at_589_nm": 2.51, "refractive_index_at_589_nm_by_polarisation": {"along a": 2.08, "perpendicular to the ab plane": 2.38, "along b": 3.07}, "birefringence_at_long_wavelengths": 1.273, "birefringence_at_589_nm": 0.992, "abbe_number": null, "onset_of_direct_absorption_at_1_per_μm_eV": 0.84, "onset_above_band_gap_eV": 0.04, "onset_of_direct_absorption_at_10_per_μm_eV": 2.51, "direct_absorption_at_589_nm_per_μm": 5.2, "efficiency_of_an_ideal_solar_cell_0.5_μm_thick_by_direct_absorption_percent": 24.7}, "structure": {"cell": {"a": 5.425, "b": 4.36, "c": 8.494, "beta": 98.88}, "sites": [["Bi", "2e", 0.0331, 0.25, 0.1285], ["H", "2e", 0.0696, 0.25, 0.5593], ["H", "2e", 0.2024, 0.25, 0.5982], ["H", "2e", 0.6284, 0.25, 0.6169], ["H", "2e", 0.6398, 0.25, 0.5306], ["Cl", "2e", 0.5483, 0.25, 0.1738]], "relaxed_in": "r²SCAN+rVV10", "starting_structure": "a calculated one from the Alexandria database"}, "ground_state": {"method": "r²SCAN+rVV10", "program": "dft", "energy_above_hull_meV_per_atom": 55, "magnetic_order": "none"}, "notes_on_the_results": {"notes": ["Spin–orbit coupling takes much of HSE06's gap, so this spectrum, which lacks it, may be far from the real one.", "Every transition is moved up by 0.27 eV, which makes the least direct gap 0.84 eV, as in HSE06. The band gap in HSE06 is 0.80 eV, and without phonons nothing is absorbed between the two.", "The transition across r²SCAN+rVV10's least direct gap, at the zone-boundary point k = (0.5, 0, 0), is allowed: its Kane energy 2|p|²/m is 2.63 eV, as a mean over polarisations.", "Some polarisation reaches 1 per μm at 0.84 eV, and at 2.44 eV all of them do, a spread of 1.60 eV. The first polarisation lies at 4° from a and the last at 7° from b, 90° apart.", "Up to 8 eV, the mean ε₂, smoothed by 0.1 eV, has peaks of 6.0 at 1.0 eV, 5.5 at 2.8 eV, 9.6 at 4.1 eV and 6.9 at 4.9 eV.", "Light of 589 nm lies above the direct gap, so the index there is the real part of a complex one, which we haven't tested and which can change fast with the wavelength. The mean index rises by 0.6767 from 656 to 486 nm, for an Abbe number of 2.2, which doesn't count, since the crystal absorbs at or near those wavelengths.", "The mean indices, the absorption, its onsets and the efficiency are from n and k averaged over the three principal polarisations, whose permittivities are the eigenvalues of the complex tensor. The electronic permittivity is the mean of those eigenvalues in the static limit, and so needn't be the mean index squared. At 589 nm the three polarisations have indices of 2.08, 2.38 and 3.07, and coefficients 4πk/λ of 15, 0.06 and 0.51 per μm. The onsets that are given for single polarisations are for linear ones, which needn't be these. Where the polarisations differ much, a real film or powder can be far from their mean, depending on its grains' size and orientation.", "Sunlight (AM1.5G) offers 54.7 mA/cm² above the band gap of 0.80 eV, of which a film 500 nm thick on a mirror, with no reflection at its front, absorbs 52.3. With only the radiative loss of a perfect absorber with that gap, a film's efficiency would be 24.7%.", "Spin–orbit coupling, which is left out, leaves little or no band gap, and may move the onsets too. The absorption at 589 nm could then be much stronger. A solar cell's efficiency could be far from this one.", "The remaining notes are on the crystal's structure and ground state.", "The crystal's relaxation began in space group P-1 with 12 atoms in the primitive cell, and ended within 0.03 Å of the higher symmetry of space group P2_1/m."]}, "run_times": {"this_property": ["HSE06 single point with band energies (12 atoms, 80 k-points, bands at 6 k-points): 11 s on 16 vCPUs (Intel Xeon).", "r²SCAN+rVV10 single point with independent-particle optics (12 atoms, 168 k-points, 84-point k-mesh for the optics, 67 bands, k·p interpolation between the k-points): 18 s on 16 vCPUs (AMD EPYC).", "r²SCAN+rVV10 single point with independent-particle optics (12 atoms, 168 k-points, 1 k-point for the optics, 17 empty bands): 7 s on 16 vCPUs (AMD EPYC).", "Together these used 9.6 vCPU-minutes."]}}